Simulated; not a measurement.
{"formula": "V3Ru4Ga", "space_group": "Pmmm", "property": "orbital make-up of the electronic states", "method": {"name": "r²SCAN, with Löwdin's projections of the states", "program": "our DFT code", "known_error": "In our tests on 61 crystals, our DFT code and VASP agreed within 0.05 eV on a centre and 1 point on a share nine times in ten, but another choice of orbitals often changes a share by 10 to 60% of itself, and typically moves a centre by 0.1 eV, or by 0.3 for an early metal's d and 0.7 for a metal's p."}, "notes": ["Our DFT code projects the states on free atoms' orbitals, made orthogonal by Löwdin's method, and our own script averages over energy, so counts and shares are approximate.", "A shell's centre is the mean energy of the middle 80% of its filled states, over all its element's atoms, and its marks are the means around their 10% and 90% points. Its count includes its share of the bonds, so a formally empty shell has one too.", "Energies are from the Fermi level, and states are counted down to −12 eV, or −17 for V 3d, Ga 4s and Ga 4p. A shell may have gaps between its marks, so its centre is a mean and needn't be a level. Weight in a distant band can pull a mark far out, and the centre too.", "Densities of states are of both spins, and are converged to about 5%, except beside narrow peaks and in dips. Those at the Fermi level are averaged over about 0.1 eV, so beside a steep edge they take in its tail.", "The rest of the states lies in shells that aren't named, such as most elements' outer s, or in no orbital, as between the atoms. Most metals' empty p shells aren't projected on, so their neighbours' counts and shares take in part of that weight.", "The remaining notes are on the crystal's structure and ground state.", "r²SCAN can give a metal moments that are too large, or that the real one lacks, and can choose the wrong order."], "values": {"filled_shells": {"V 3d": {"electrons_per_atom": 3.7, "centre_eV": -2.87, "lower_mark_eV": -5.0, "upper_mark_eV": -0.5}, "Ru 4d": {"electrons_per_atom": 7.3, "centre_eV": -3.41, "lower_mark_eV": -5.3, "upper_mark_eV": -1.5}, "Ga 4s": {"electrons_per_atom": 1.0, "centre_eV": -8.05, "lower_mark_eV": -9.7, "upper_mark_eV": -3.7}, "Ga 4p": {"electrons_per_atom": 2.3, "centre_eV": -4.19, "lower_mark_eV": -7.0, "upper_mark_eV": -1.4}}, "states_at_the_fermi_level_per_eV_per_atom": 0.82, "mean_states_per_eV_per_atom_in_ranges_from_the_fermi_level": {"−1.5 to 0 eV": 0.54, "−0.3 to 0 eV": 0.6, "0 to 0.3 eV": 0.97, "0 to 1.5 eV": 1.61}, "shares_at_the_fermi_level_percent": {"V 3d": 66, "Ru 4d": 30, "Ga 4p": 1, "the rest": 3}, "states_at_the_fermi_level_per_eV_per_atom_of_its_element": {"V 3d": 1.44, "Ru 4d": 0.49, "Ga 4s": 0.027, "Ga 4p": 0.045}}, "structure": {"cell": {"a": 3, "b": 4.212, "c": 8.469}, "sites": [["V", "1a", 0, 0, 0], ["V", "2r", 0, 0.5, 0.252], ["Ru", "1f", 0.5, 0.5, 0], ["Ru", "1h", 0.5, 0.5, 0.5], ["Ru", "2s", 0.5, 0, 0.2455], ["Ga", "1c", 0, 0, 0.5]], "relaxed_in": "r²SCAN", "starting_structure": "a calculated one from the Alexandria database"}, "ground_state": {"method": "r²SCAN", "program": "our DFT code", "energy_above_hull_meV_per_atom": 42, "magnetic_order": "ferromagnetic"}, "notes_on_the_results": {"notes": ["Within 1.5 eV of the Fermi level the density of states, per eV and atom and averaged over about 0.1 eV, is highest (2.18) at +0.70 eV. Within 1.5 eV of the Fermi level it is lowest (0.30) at −0.60 eV."]}, "run_times": {"this_property": ["Our DFT code, r²SCAN single point with density of states (8 atoms, 540 k-points, 2,816-point k-mesh for the density of states, spin-polarised): 73 s on 16 vCPUs (AMD EPYC)."]}}